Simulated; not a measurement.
{"formula": "Li3SbSe4", "space_group": "I-42m", "property": "band gap", "method": {"name": "HSE06, without phonons or spin–orbit coupling, but for the values that name the coupling", "program": "dft", "known_error": "In our tests on 150 semiconductors to which it gave 1 to 4 eV, HSE06 missed the measured gap by 0.3 eV on average, and was up to about 1 eV too narrow in ionic ones."}, "notes": ["The change that spin–orbit coupling makes to the gap is from HSE06 made self-consistent with it.", "In our tests on 16 gaps under 4 eV, HSE06 with the coupling was 0.2 eV narrower than measured on average, and it can be 1 eV narrower in an ionic crystal.", "Coordinates of k are in the reciprocal axes of the conventional cell."], "structure": {"cell": {"a": 5.933, "c": 11.286}, "sites": [["Li", "2a", 0, 0, 0], ["Li", "4d", 0, 0.5, 0.25], ["Sb", "2b", 0, 0, 0.5], ["Se", "8i", 0.2417, 0.2417, 0.3713]], "relaxed_in": "r²SCAN+rVV10", "starting_structure": "a calculated one, made by putting other elements into a structure from the Materials Project or the Crystallography Open Database and relaxing it with the learned potential PET-OMat"}, "values": {"band_gap_eV": 2.41, "gap_type": "indirect", "valence_top_at": "Γ", "conduction_bottom_at": "zone-boundary point k = (0.5, 0.5, 0)", "least_direct_gap_eV": 2.5, "least_direct_gap_at": "Γ", "band_gap_with_spin_orbit_eV": 2.29, "least_direct_gap_with_spin_orbit_eV": 2.38}, "ground_state": {"method": "r²SCAN+rVV10", "program": "dft", "energy_above_hull_meV_per_atom": 14, "band_gap_eV": 1.83, "band_gap_with_spin_orbit_eV": 1.73, "magnetic_order": "none"}, "run_times": {"this_property": ["HSE06 single point with band energies, 2 runs (8 atoms): 9 s (16 k-points, bands at 1 k-point) and 37 s (75 k-points, bands at 7 k-points) on 16 vCPUs (Intel Xeon).", "HSE06+SOC single point with band energies (8 atoms, 16 k-points, bands at 1 k-point): 43 s on 16 vCPUs (Intel Xeon Platinum 8375C).", "Together these used 24 vCPU-minutes."]}}